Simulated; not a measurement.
{"formula": "Sr2CaSnTe4", "space_group": "P2/m", "property": "band gap", "method": {"name": "HSE06, without phonons or spin–orbit coupling, but for the values that name the coupling", "program": "dft", "known_error": "In our tests on 150 semiconductors to which it gave 1 to 4 eV, HSE06 missed the measured gap by 0.3 eV on average, and was up to about 1 eV too narrow in ionic ones."}, "notes": ["The change that spin–orbit coupling makes to the gap is from HSE06 made self-consistent with it.", "In our tests on 16 gaps under 4 eV, HSE06 with the coupling was 0.2 eV narrower than measured on average, and it can be 1 eV narrower in an ionic crystal.", "Coordinates of k are in the reciprocal axes of the conventional cell."], "values": {"band_gap_eV": 2.27, "gap_type": "indirect", "valence_top_at": "zone-boundary point k = (0, 0, 0.5)", "conduction_bottom_at": "Γ", "least_direct_gap_eV": 2.32, "least_direct_gap_at": "zone-boundary point k = (0, 0, 0.5)", "band_gap_with_spin_orbit_eV": 2.19, "gap_type_with_spin_orbit": "indirect, but nearly direct", "least_direct_gap_with_spin_orbit_eV": 2.2}, "structure": {"cell": {"a": 7.985, "b": 4.603, "c": 8.001, "beta": 109.37}, "sites": [["Sr", "1a", 0, 0, 0], ["Sr", "1f", 0, 0.5, 0.5], ["Ca", "1e", 0.5, 0.5, 0], ["Sn", "1g", 0.5, 0, 0.5], ["Te", "2m", 0.2627, 0, 0.7546], ["Te", "2n", 0.2622, 0.5, 0.2529]], "relaxed_in": "r²SCAN+rVV10", "starting_structure": "a calculated one from the Alexandria database"}, "ground_state": {"method": "r²SCAN+rVV10", "program": "dft", "energy_above_hull_meV_per_atom": 35, "band_gap_eV": 1.93, "band_gap_with_spin_orbit_eV": 1.86, "magnetic_order": "none"}, "run_times": {"this_property": ["HSE06 single point with band energies, 2 runs (8 atoms): 10 s (18 k-points, bands at 1 k-point) and 20 s (45 k-points, bands at 10 k-points) on 16 vCPUs (AMD EPYC).", "HSE06+SOC single point with band energies (8 atoms, 18 k-points, bands at 1 k-point): 51 s on 16 vCPUs (AMD EPYC).", "Together these used 22 vCPU-minutes."]}}